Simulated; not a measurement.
{"formula": "CuScSnSe2S", "space_group": "Cmcm", "property": "refractive index and optical absorption", "method": {"name": "r²SCAN by independent particles, moved to HSE06's gap, without excitons, local fields, phonons or spin–orbit coupling", "program": "dft", "known_error": "In our tests on 54 crystals with direct gaps over 1.2 eV, it missed the refractive index measured below the gap by 3% on average, while Abbe numbers were about a quarter too high, and absorption near the edge was often only half the measured."}, "notes": ["The onsets share the error of HSE06's gap. In our tests on 80 compounds of Cu or Ag, HSE06 missed the measured gap by 0.35 eV on average, and was usually too narrow.", "The remaining notes are on the crystal's structure and ground state.", "r²SCAN puts Cu's and Ag's filled d levels too high, so such a compound's gap is typically 0.6 to 1.1 eV too narrow, and can close."], "caution": "Some of these results are doubtful; see the notes after them.", "values": {"refractive_index_at_long_wavelengths": 3.39, "electronic_permittivity": 11.5, "refractive_index_at_589_nm": 4.13, "refractive_index_at_589_nm_by_polarisation": {"along a": 4.11, "along b": 4.07, "along c": 4.21}, "birefringence_at_long_wavelengths": 0.053, "birefringence_at_589_nm": 0.138, "abbe_number": null, "onset_of_direct_absorption_at_1_per_μm_eV": 2.2, "onset_above_band_gap_eV": 0.57, "onset_of_direct_absorption_at_10_per_μm_eV": 2.5, "direct_absorption_at_589_nm_per_μm": 0.05, "efficiency_of_an_ideal_solar_cell_0.5_μm_thick_by_direct_absorption_percent": 13.1}, "structure": {"cell": {"a": 3.887, "b": 13.186, "c": 9.775}, "sites": [["Cu", "4c", 0, 0.4755, 0.25], ["Sc", "4a", 0, 0, 0], ["Sn", "4c", 0, 0.7403, 0.25], ["Se", "8f", 0, 0.3604, 0.0574], ["S", "4c", 0, 0.0724, 0.25]], "relaxed_in": "r²SCAN", "starting_structure": "a calculated one from the Open Quantum Materials Database"}, "ground_state": {"method": "r²SCAN", "program": "dft", "energy_above_hull_meV_per_atom": 61, "magnetic_order": "none"}, "notes_on_the_results": {"notes": ["Every transition is moved up by 0.64 eV, which makes the least direct gap 2.10 eV, as in HSE06. The band gap in HSE06 is 1.63 eV, and without phonons nothing is absorbed between the two.", "The transition across r²SCAN's least direct gap, at Γ, is weak: its Kane energy 2|p|²/m is 0.35 eV, as a mean over polarisations (0.00 along a, 0.07 along b and 0.97 along c). That is summed over the 2 transitions within about 0.03 eV of the lowest. The first transition at that point whose mean Kane energy is 1 eV or more lies 0.45 eV higher.", "Some polarisation reaches 1 per μm at 2.16 eV, and at 2.31 eV all of them do, a spread of 0.14 eV. By axis, it is first reached at 2.18 eV along a, 2.31 eV along b and 2.16 eV along c.", "Up to 9 eV, the mean ε₂, smoothed, has a peak of 23 at 3.5 eV.", "Light of 589 nm lies above the direct gap, so the index there is the real part of a complex one, which we haven't tested and which can change fast with the wavelength. The mean index rises by 1.0353 from 656 to 486 nm, for an Abbe number of 3.0, which doesn't count, since the crystal absorbs at or near those wavelengths.", "Sunlight (AM1.5G) offers 24.6 mA/cm² above the band gap of 1.63 eV, of which a film 500 nm thick on a mirror, with no reflection at its front, absorbs 10.9 by direct transitions. With only the radiative loss of a perfect absorber with that gap, a film's efficiency would be 13.1%. With so indirect a gap a real film also absorbs with a phonon's help, as silicon does, and could be far more efficient."]}, "run_times": {"this_property": ["HSE06 single point with band energies (12 atoms, 81 k-points, bands at 7 k-points): 45 s on 16 vCPUs (AMD EPYC).", "r²SCAN single point with independent-particle optics, 2 runs (12 atoms, 80 k-points): 23 s (1 k-point for the optics, 28 empty bands) and 7.8 min (58 empty bands) on 4 vCPUs (AMD EPYC).", "Together these used 45 vCPU-minutes."]}}